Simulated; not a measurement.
{"material": "amorphous Hf₂La₂O₇ on GaAs", "family": "amorphous insulators on silicon, germanium and other cubic channels", "design": {"channel": "GaAs", "host": "Hf", "guest": "La", "share": 0.5, "nitrogen": 0}, "what": "one periodic stack of amorphous Hf₂La₂O₇ and GaAs(001), with two interfaces", "formula": "Ga48Hf22La22As40O89", "method": "A stack is periodic, with two abrupt interfaces on GaAs(001), and has no native oxide, interlayer, hydrogen or fixed charge. Both of the channel's faces end in Ga. The insulator has just enough extra anions to take the electrons of the faces' cut bonds. The insulator was melted and quenched between the faces by the learned potential PET-MAD, with every mass set to 25 u, under restraints that keep the channel whole, its back bonds free of anions, the anions apart and the film unpolarised. Then r²SCAN relaxed it for up to about eight steps at one k-point, with the channel's inner planes held, and lined up the two sides by the potentials at their atoms. The insulator's edges are medians over 6 cells of the glass alone, which PET-MAD quenched and r²SCAN relaxed. They are from PBE0 with 1/ε∞ of exact exchange, in one snapshot of PET-MAD's zero-point and 300 K vibrations. The channel's edges are HSE06's at r²SCAN's lattice, with the valence edge raised as spin–orbit coupling raises r²SCAN's. The code is our DFT code, but for the channel's lattice and spin–orbit shift and the glass's ε∞, which are VASP's.", "check_against_measurements": {"summary": "This method failed its check, against internal photoemission from one group on 12 channels and photoemission from seven groups on silicon. Between channels, a change in the insulator's conduction edge over the channel's valence edge was 0.68 eV off (root mean square), where 0.5 was allowed and predicting no change gives 0.70. A change of insulator was 0.69 eV off for electrons, against 0.64, and 0.87 for holes, against 0.92. Without silica, both were about twice as far off as predicting no change. Against internal photoemission, the conduction edges of insulators other than silica lay 0.5 eV too low on silicon, on average, and 0.5 eV too high on germanium. Barriers for holes were 0.7 eV too high on average, and Al₂O₃'s and HfO₂'s on silicon 0.9 to 2.3 eV too high. Nine of the alloy channels weren't compared, SiGe among them. The channel's gap, which the barrier for electrons subtracts, is unchecked, as are the density, the permittivity and the bonds.", "properties": {}}, "caveats": ["The potential feels no long-range field, and it sets where the ions near the interface end up, and so the interface's dipole. Melting eight pairs again in r²SCAN moved their mean barriers by up to 0.7 eV, and the standard errors leave that out.", "A stack has a gap if r²SCAN gives it over 0.3 eV at its one k-point. The others are averaged in, and the mean is unsound if they are the majority.", "By our own rule, a cell is partly crystallised if its cations' strongest Bragg peak is over half a perfect crystal's. Glassy ones have 0.15 to 0.4 of it, and some lie between.", "The hybrid's gaps of these glasses can miss those of real films by about 2 eV either way. Silica's is 9.9 eV against a measured 8.9 (Afanas'ev and Stesmans, 2000)."], "against_photoemission": "This very pair wasn't compared. In the check's AlLaO₃ on GaAs, the insulator's conduction edge over the channel's valence edge is 0.48 eV above one group's measured value, and the barrier for holes is 0.13 eV below what follows from that group's gap of the insulator. This design may miss by another amount.", "this_stack": {"electron_barrier_ev": 2.105, "hole_barrier_ev": 2.428, "r2scan_gap_at_one_k_point_ev": 1.649}, "mean_of_all_stacks": {"electron_barrier_ev": 1.934, "hole_barrier_ev": 2.599, "percent_with_a_gap": 100.0}, "partly_crystallised": false, "strongest_bragg_peak_of_the_cations": 0.261, "mean_atom_of_the_channel_faces": {"bonds_to_insulator_anions": 1.938, "bonds_to_insulator_cations": 0.0, "bonds_along_the_face": 0.0, "share_with_under_four_bonds": 0.062}, "largest_force_left_ev_angstrom": 0.645, "quench_ps": 13.8, "structure_from_learned_potential": {"lattice_angstrom": [[11.336, 0.0, 0.0], [0.0, 11.336, 0.0], [0.0, 0.0, 32.088]], "sites_fractional": [["Ga", 0.9661, 0.0031, 0.4502], ["Ga", 0.2719, 0.2645, 0.455], ["Ga", 0.0158, 0.5209, 0.441], ["Ga", 0.2418, 0.7444, 0.4368], ["Ga", 0.518, 0.0105, 0.4377], ["Ga", 0.7352, 0.2397, 0.4416], ["Ga", 0.498, 0.4762, 0.4391], ["Ga", 0.7826, 0.763, 0.4483], ["As", 0.1262, 0.3651, 0.4047], ["As", 0.3697, 0.1281, 0.4017], ["As", 0.1176, 0.8897, 0.4023], ["As", 0.3838, 0.6247, 0.3987], ["As", 0.6273, 0.3691, 0.3941], ["As", 0.87, 0.1254, 0.3982], ["As", 0.6341, 0.8657, 0.4009], ["As", 0.8753, 0.6272, 0.3978], ["Ga", 0.001, 0.2495, 0.3553], ["Ga", 0.247, 0.0017, 0.3554], ["Ga", 0.0037, 0.756, 0.3546], ["Ga", 0.2505, 0.4977, 0.3561], ["Ga", 0.495, 0.2464, 0.3531], ["Ga", 0.7487, 0.9973, 0.3539], ["Ga", 0.5032, 0.7505, 0.3539], ["Ga", 0.7509, 0.5017, 0.3527], ["As", 0.125, 0.125, 0.3091], ["As", 0.375, 0.375, 0.3091], ["As", 0.125, 0.625, 0.3091], ["As", 0.375, 0.875, 0.3091], ["As", 0.625, 0.125, 0.3091], ["As", 0.875, 0.375, 0.3091], ["As", 0.625, 0.625, 0.3091], ["As", 0.875, 0.875, 0.3091], ["Ga", 0.0, 0.0, 0.265], ["Ga", 0.25, 0.25, 0.265], ["Ga", 0.0, 0.5, 0.265], ["Ga", 0.25, 0.75, 0.265], ["Ga", 0.5, 0.0, 0.265], ["Ga", 0.75, 0.25, 0.265], ["Ga", 0.5, 0.5, 0.265], ["Ga", 0.75, 0.75, 0.265], ["As", 0.125, 0.375, 0.2208], ["As", 0.375, 0.125, 0.2208], ["As", 0.125, 0.875, 0.2208], ["As", 0.375, 0.625, 0.2208], ["As", 0.625, 0.375, 0.2208], ["As", 0.875, 0.125, 0.2208], ["As", 0.625, 0.875, 0.2208], ["As", 0.875, 0.625, 0.2208], ["Ga", 0.0, 0.25, 0.1766], ["Ga", 0.25, 0.0, 0.1766], ["Ga", 0.0, 0.75, 0.1766], ["Ga", 0.25, 0.5, 0.1766], ["Ga", 0.5, 0.25, 0.1766], ["Ga", 0.75, 0.0, 0.1766], ["Ga", 0.5, 0.75, 0.1766], ["Ga", 0.75, 0.5, 0.1766], ["As", 0.125, 0.125, 0.1325], ["As", 0.375, 0.375, 0.1325], ["As", 0.125, 0.625, 0.1325], ["As", 0.375, 0.875, 0.1325], ["As", 0.625, 0.125, 0.1325], ["As", 0.875, 0.375, 0.1325], ["As", 0.625, 0.625, 0.1325], ["As", 0.875, 0.875, 0.1325], ["Ga", 0.9989, 0.0024, 0.0885], ["Ga", 0.2511, 0.2502, 0.0872], ["Ga", 0.0032, 0.4991, 0.0898], ["Ga", 0.2585, 0.7443, 0.0873], ["Ga", 0.4999, 0.0008, 0.0865], ["Ga", 0.7524, 0.2452, 0.0899], ["Ga", 0.498, 0.4991, 0.0873], ["Ga", 0.7478, 0.7539, 0.0886], ["As", 0.124, 0.3796, 0.0434], ["As", 0.3901, 0.1445, 0.0408], ["As", 0.1321, 0.8775, 0.0455], ["As", 0.3843, 0.6211, 0.0374], ["As", 0.6288, 0.3696, 0.0469], ["As", 0.8751, 0.1281, 0.0435], ["As", 0.6255, 0.869, 0.0402], ["As", 0.8809, 0.6295, 0.0472], ["Ga", 0.975, 0.281, 0.0012], ["Ga", 0.2877, 0.9835, 0.0099], ["Ga", 0.0171, 0.7394, 0.0044], ["Ga", 0.2317, 0.5133, 0.9968], ["Ga", 0.5434, 0.2555, 0.9896], ["Ga", 0.7318, 0.0227, 0.001], ["Ga", 0.5466, 0.7096, 0.9926], ["Ga", 0.771, 0.4842, 0.0088], ["O", 0.8568, 0.3768, 0.9771], ["Hf", 0.3548, 0.8892, 0.5359], ["O", 0.973, 0.7865, 0.9505], ["O", 0.3044, 0.8159, 0.6541], ["O", 0.902, 0.3021, 0.5855], ["O", 0.7775, 0.9571, 0.9506], ["O", 0.0987, 0.4014, 0.7706], ["Hf", 0.2862, 0.9544, 0.6927], ["La", 0.5121, 0.7901, 0.7169], ["O", 0.2698, 0.4434, 0.9478], ["Hf", 0.4091, 0.1764, 0.6706], ["Hf", 0.4186, 0.7183, 0.8884], ["La", 0.1095, 0.8577, 0.6158], ["O", 0.6218, 0.131, 0.4619], ["O", 0.9894, 0.7469, 0.5644], ["La", 0.888, 0.3619, 0.7666], ["Hf", 0.7472, 0.5217, 0.6923], ["La", 0.8996, 0.2331, 0.9042], ["O", 0.882, 0.6487, 0.8158], ["O", 0.3195, 0.9662, 0.9567], ["La", 0.1548, 0.2597, 0.7213], ["O", 0.3474, 0.3039, 0.5918], ["Hf", 0.3658, 0.3889, 0.9021], ["O", 0.5241, 0.7003, 0.6508], ["O", 0.4984, 0.2596, 0.7224], ["O", 0.9601, 0.4959, 0.4964], ["Hf", 0.5614, 0.1184, 0.5221], ["O", 0.433, 0.0654, 0.5632], ["O", 0.4769, 0.9946, 0.6819], ["O", 0.4783, 0.5407, 0.8979], ["La", 0.7, 0.992, 0.8046], ["O", 0.3669, 0.6303, 0.7389], ["O", 0.3034, 0.1192, 0.7226], ["La", 0.9675, 0.9954, 0.732], ["O", 0.7322, 0.2129, 0.7867], ["O", 0.7291, 0.8464, 0.5946], ["Hf", 0.0881, 0.6751, 0.9176], ["O", 0.2517, 0.6992, 0.8982], ["La", 0.6877, 0.1702, 0.7054], ["O", 0.2574, 0.4375, 0.8508], ["O", 0.7893, 0.1579, 0.6409], ["O", 0.0486, 0.6801, 0.6483], ["Hf", 0.666, 0.2887, 0.837], ["Hf", 0.1385, 0.3261, 0.8263], ["O", 0.9999, 0.167, 0.6885], ["La", 0.0006, 0.2781, 0.5213], ["Hf", 0.9597, 0.1734, 0.6269], ["O", 0.7434, 0.3809, 0.8907], ["O", 0.4678, 0.974, 0.4918], ["O", 0.3774, 0.3871, 0.464], ["Hf", 0.7629, 0.4998, 0.5006], ["O", 0.1232, 0.2357, 0.5977], ["O", 0.2164, 0.9817, 0.5563], ["La", 0.5793, 0.9724, 0.6138], ["O", 0.5257, 0.3552, 0.9433], ["O", 0.8011, 0.6056, 0.6417], ["O", 0.7227, 0.8791, 0.8732], ["O", 0.0332, 0.2029, 0.9556], ["La", 0.69, 0.3083, 0.6014], ["La", 0.0919, 0.5931, 0.7058], ["O", 0.7769, 0.3522, 0.7077], ["O", 0.6895, 0.1406, 0.8708], ["La", 0.4491, 0.4764, 0.6973], ["O", 0.6894, 0.0622, 0.5551], ["O", 0.3051, 0.3241, 0.6745], ["O", 0.9756, 0.0888, 0.4991], ["O", 0.2532, 0.7522, 0.5726], ["Hf", 0.419, 0.2433, 0.7804], ["O", 0.4273, 0.6516, 0.8271], ["O", 0.4926, 0.088, 0.7969], ["O", 0.741, 0.4466, 0.812], ["Hf", 0.3066, 0.5683, 0.7922], ["La", 0.9556, 0.5537, 0.6022], ["O", 0.3517, 0.413, 0.765], ["O", 0.516, 0.7625, 0.9399], ["O", 0.1321, 0.6294, 0.4538], ["Hf", 0.3731, 0.6899, 0.615], ["O", 0.125, 0.632, 0.979], ["La", 0.8596, 0.923, 0.5466], ["O", 0.9894, 0.5468, 0.8996], ["Hf", 0.2154, 0.3999, 0.6216], ["Hf", 0.046, 0.039, 0.8302], ["O", 0.6268, 0.5925, 0.7311], ["Hf", 0.0184, 0.7665, 0.8122], ["La", 0.3377, 0.9538, 0.8088], ["O", 0.0813, 0.1994, 0.8657], ["O", 0.017, 0.7892, 0.8728], ["La", 0.5794, 0.9869, 0.9122], ["O", 0.5636, 0.2821, 0.5421], ["O", 0.2878, 0.0819, 0.6368], ["O", 0.4992, 0.3247, 0.83], ["O", 0.1125, 0.9286, 0.6883], ["O", 0.5581, 0.1834, 0.6394], ["O", 0.4618, 0.5768, 0.5759], ["O", 0.6183, 0.1185, 0.9741], ["Hf", 0.6326, 0.4977, 0.9213], ["O", 0.3467, 0.2202, 0.9026], ["O", 0.5864, 0.4946, 0.4876], ["La", 0.6496, 0.6615, 0.5917], ["O", 0.1157, 0.9095, 0.7892], ["O", 0.7665, 0.0016, 0.7339], ["O", 0.4493, 0.8803, 0.8674], ["O", 0.7571, 0.6768, 0.4957], ["O", 0.9556, 0.3721, 0.8411], ["O", 0.151, 0.488, 0.5714], ["La", 0.6463, 0.6432, 0.805], ["La", 0.2011, 0.1004, 0.9199], ["O", 0.66, 0.5795, 0.9764], ["O", 0.285, 0.7846, 0.4909], ["O", 0.472, 0.824, 0.5771], ["O", 0.9741, 0.0176, 0.6007], ["O", 0.8009, 0.322, 0.4854], ["O", 0.9443, 0.0296, 0.8852], ["O", 0.6053, 0.8215, 0.7809], ["O", 0.2352, 0.2327, 0.5119], ["O", 0.9042, 0.5468, 0.7251], ["O", 0.9072, 0.9183, 0.8081], ["O", 0.1478, 0.6548, 0.7913], ["O", 0.342, 0.8739, 0.7431], ["O", 0.7155, 0.6071, 0.8813], ["O", 0.3004, 0.5476, 0.6454], ["Hf", 0.8599, 0.5181, 0.8582], ["O", 0.2531, 0.2095, 0.7998], ["La", 0.4189, 0.4206, 0.5351], ["O", 0.875, 0.8804, 0.4715], ["La", 0.1319, 0.6562, 0.5245], ["Hf", 0.2662, 0.1464, 0.5745], ["O", 0.0794, 0.4239, 0.6623], ["O", 0.62, 0.4478, 0.6531], ["Hf", 0.8698, 0.8844, 0.9047], ["O", 0.1958, 0.9954, 0.8592], ["O", 0.7595, 0.4965, 0.5608], ["O", 0.0162, 0.1523, 0.782]]}, "structure_after_r2scan": {"lattice_angstrom": [[11.336, 0.0, 0.0], [0.0, 11.336, 0.0], [0.0, 0.0, 32.088]], "sites_fractional": [["Ga", 0.9646, 0.9977, 0.4478], ["Ga", 0.2621, 0.273, 0.4474], ["Ga", 0.0122, 0.5179, 0.4396], ["Ga", 0.2373, 0.7364, 0.437], ["Ga", 0.513, 0.0086, 0.4373], ["Ga", 0.7298, 0.2317, 0.4407], ["Ga", 0.4974, 0.4753, 0.4368], ["Ga", 0.7764, 0.7566, 0.4472], ["As", 0.1214, 0.3702, 0.3992], ["As", 0.3681, 0.1274, 0.4002], ["As", 0.1175, 0.8852, 0.4018], ["As", 0.3819, 0.6241, 0.3975], ["As", 0.6266, 0.3656, 0.3928], ["As", 0.8686, 0.1234, 0.3967], ["As", 0.6296, 0.8646, 0.4003], ["As", 0.873, 0.6259, 0.3965], ["Ga", 0.998, 0.248, 0.354], ["Ga", 0.2465, 0.9998, 0.3552], ["Ga", 0.0026, 0.7546, 0.3546], ["Ga", 0.2497, 0.4988, 0.3549], ["Ga", 0.4936, 0.2443, 0.3526], ["Ga", 0.7467, 0.9951, 0.3539], ["Ga", 0.5012, 0.7502, 0.3536], ["Ga", 0.7497, 0.4993, 0.3526], ["As", 0.125, 0.125, 0.3091], ["As", 0.375, 0.375, 0.3091], ["As", 0.125, 0.625, 0.3091], ["As", 0.375, 0.875, 0.3091], ["As", 0.625, 0.125, 0.3091], ["As", 0.875, 0.375, 0.3091], ["As", 0.625, 0.625, 0.3091], ["As", 0.875, 0.875, 0.3091], ["Ga", 0.0, 0.0, 0.265], ["Ga", 0.25, 0.25, 0.265], ["Ga", 0.0, 0.5, 0.265], ["Ga", 0.25, 0.75, 0.265], ["Ga", 0.5, 0.0, 0.265], ["Ga", 0.75, 0.25, 0.265], ["Ga", 0.5, 0.5, 0.265], ["Ga", 0.75, 0.75, 0.265], ["As", 0.125, 0.375, 0.2208], ["As", 0.375, 0.125, 0.2208], ["As", 0.125, 0.875, 0.2208], ["As", 0.375, 0.625, 0.2208], ["As", 0.625, 0.375, 0.2208], ["As", 0.875, 0.125, 0.2208], ["As", 0.625, 0.875, 0.2208], ["As", 0.875, 0.625, 0.2208], ["Ga", 0.0, 0.25, 0.1766], ["Ga", 0.25, 0.0, 0.1766], ["Ga", 0.0, 0.75, 0.1766], ["Ga", 0.25, 0.5, 0.1766], ["Ga", 0.5, 0.25, 0.1766], ["Ga", 0.75, 0.0, 0.1766], ["Ga", 0.5, 0.75, 0.1766], ["Ga", 0.75, 0.5, 0.1766], ["As", 0.125, 0.125, 0.1325], ["As", 0.375, 0.375, 0.1325], ["As", 0.125, 0.625, 0.1325], ["As", 0.375, 0.875, 0.1325], ["As", 0.625, 0.125, 0.1325], ["As", 0.875, 0.375, 0.1325], ["As", 0.625, 0.625, 0.1325], ["As", 0.875, 0.875, 0.1325], ["Ga", 0.0007, 0.001, 0.0881], ["Ga", 0.2506, 0.2508, 0.0869], ["Ga", 0.0053, 0.4977, 0.0891], ["Ga", 0.2576, 0.7453, 0.0871], ["Ga", 0.5006, 0.9999, 0.087], ["Ga", 0.7523, 0.244, 0.0897], ["Ga", 0.4983, 0.4982, 0.0875], ["Ga", 0.748, 0.753, 0.0885], ["As", 0.1266, 0.3784, 0.0417], ["As", 0.3935, 0.146, 0.0413], ["As", 0.1357, 0.8805, 0.0437], ["As", 0.3818, 0.6195, 0.0387], ["As", 0.6274, 0.3676, 0.0467], ["As", 0.8727, 0.1234, 0.0436], ["As", 0.6217, 0.8667, 0.0405], ["As", 0.8814, 0.6289, 0.0472], ["Ga", 0.9753, 0.2745, 0.002], ["Ga", 0.3001, 0.9823, 0.0089], ["Ga", 0.0172, 0.7403, 0.0047], ["Ga", 0.2348, 0.515, 0.9947], ["Ga", 0.5433, 0.2536, 0.9885], ["Ga", 0.7273, 0.0193, 0.0005], ["Ga", 0.5421, 0.7039, 0.9939], ["Ga", 0.7726, 0.4811, 0.0097], ["O", 0.858, 0.3719, 0.9789], ["Hf", 0.3483, 0.8801, 0.5346], ["O", 0.9694, 0.7863, 0.9511], ["O", 0.2839, 0.7734, 0.6579], ["O", 0.8966, 0.2964, 0.5871], ["O", 0.763, 0.9411, 0.9514], ["O", 0.1226, 0.4064, 0.7739], ["Hf", 0.2586, 0.9173, 0.6954], ["La", 0.4959, 0.7656, 0.7158], ["O", 0.2855, 0.4648, 0.9444], ["Hf", 0.4007, 0.1363, 0.68], ["Hf", 0.404, 0.702, 0.8881], ["La", 0.0984, 0.8505, 0.611], ["O", 0.6184, 0.1232, 0.4622], ["O", 0.9903, 0.7726, 0.5545], ["La", 0.9048, 0.4327, 0.7695], ["Hf", 0.7384, 0.5195, 0.6934], ["La", 0.8927, 0.2245, 0.9058], ["O", 0.8749, 0.6264, 0.8137], ["O", 0.3396, 0.9644, 0.9562], ["La", 0.1431, 0.2472, 0.7227], ["O", 0.3351, 0.2881, 0.5866], ["Hf", 0.3704, 0.3775, 0.9006], ["O", 0.5247, 0.7018, 0.6462], ["O", 0.4761, 0.2227, 0.7287], ["O", 0.9552, 0.4893, 0.494], ["Hf", 0.5531, 0.1101, 0.5229], ["O", 0.4289, 0.0499, 0.5643], ["O", 0.4536, 0.959, 0.6844], ["O", 0.4858, 0.5345, 0.8893], ["La", 0.6832, 0.9914, 0.8035], ["O", 0.3121, 0.5907, 0.7328], ["O", 0.2623, 0.0803, 0.722], ["La", 0.9565, 0.9857, 0.7329], ["O", 0.6717, 0.2172, 0.7873], ["O", 0.7225, 0.841, 0.5899], ["Hf", 0.0792, 0.6713, 0.9187], ["O", 0.2373, 0.7059, 0.8974], ["La", 0.6885, 0.1965, 0.7089], ["O", 0.2519, 0.4258, 0.8514], ["O", 0.7806, 0.1638, 0.6434], ["O", 0.052, 0.6599, 0.6335], ["Hf", 0.6626, 0.2917, 0.8416], ["Hf", 0.1328, 0.3127, 0.8287], ["O", 0.002, 0.1434, 0.6869], ["La", 0.0072, 0.271, 0.5197], ["Hf", 0.9512, 0.1634, 0.6269], ["O", 0.7451, 0.3888, 0.8957], ["O", 0.4596, 0.9684, 0.4905], ["O", 0.3747, 0.3869, 0.4582], ["Hf", 0.7593, 0.4891, 0.4986], ["O", 0.1179, 0.2167, 0.6003], ["O", 0.2094, 0.9772, 0.5535], ["La", 0.5735, 0.9561, 0.6155], ["O", 0.525, 0.3558, 0.9429], ["O", 0.774, 0.5765, 0.6371], ["O", 0.7092, 0.8793, 0.8726], ["O", 0.0288, 0.1894, 0.9571], ["La", 0.675, 0.2924, 0.601], ["La", 0.1238, 0.6223, 0.6947], ["O", 0.803, 0.3641, 0.715], ["O", 0.7137, 0.1469, 0.8714], ["La", 0.4376, 0.442, 0.7014], ["O", 0.6815, 0.0689, 0.5583], ["O", 0.2983, 0.2901, 0.6733], ["O", 0.9708, 0.0827, 0.4966], ["O", 0.2507, 0.7442, 0.5718], ["Hf", 0.4271, 0.2316, 0.7914], ["O", 0.395, 0.6509, 0.8234], ["O", 0.4734, 0.0637, 0.8051], ["O", 0.7289, 0.4484, 0.817], ["Hf", 0.2819, 0.5445, 0.7921], ["La", 0.9442, 0.5059, 0.6065], ["O", 0.3945, 0.4087, 0.7745], ["O", 0.5055, 0.7435, 0.9401], ["O", 0.1295, 0.6224, 0.454], ["Hf", 0.3722, 0.6749, 0.6131], ["O", 0.1243, 0.6331, 0.9797], ["La", 0.8533, 0.926, 0.5423], ["O", 0.9871, 0.5354, 0.9041], ["Hf", 0.2125, 0.3826, 0.6212], ["Hf", 0.0369, 0.0283, 0.8306], ["O", 0.6106, 0.5818, 0.7324], ["Hf", 0.002, 0.7558, 0.8109], ["La", 0.3267, 0.9204, 0.8096], ["O", 0.073, 0.1867, 0.8672], ["O", 0.9948, 0.7718, 0.8721], ["La", 0.5642, 0.9662, 0.915], ["O", 0.5492, 0.2743, 0.54], ["O", 0.2752, 0.0428, 0.6387], ["O", 0.4902, 0.3046, 0.8472], ["O", 0.0877, 0.8701, 0.6914], ["O", 0.5397, 0.1589, 0.6439], ["O", 0.4589, 0.5602, 0.5742], ["O", 0.6185, 0.1176, 0.9727], ["Hf", 0.6284, 0.5045, 0.9228], ["O", 0.3226, 0.2177, 0.9099], ["O", 0.5832, 0.489, 0.4854], ["La", 0.6472, 0.6577, 0.5827], ["O", 0.1039, 0.8995, 0.7897], ["O", 0.7587, 0.0179, 0.7357], ["O", 0.447, 0.859, 0.8679], ["O", 0.7513, 0.6696, 0.4945], ["O", 0.9547, 0.3731, 0.8417], ["O", 0.1395, 0.466, 0.5708], ["La", 0.6235, 0.6357, 0.8091], ["La", 0.1876, 0.0817, 0.9213], ["O", 0.6561, 0.5784, 0.979], ["O", 0.2809, 0.7753, 0.4903], ["O", 0.4673, 0.8113, 0.5746], ["O", 0.9598, 0.0104, 0.5996], ["O", 0.7983, 0.3159, 0.4825], ["O", 0.9402, 0.0155, 0.8874], ["O", 0.5969, 0.8098, 0.779], ["O", 0.2086, 0.2548, 0.501], ["O", 0.8963, 0.5801, 0.7196], ["O", 0.8944, 0.9135, 0.8071], ["O", 0.1296, 0.6465, 0.7944], ["O", 0.3216, 0.8365, 0.744], ["O", 0.7208, 0.6171, 0.8863], ["O", 0.3037, 0.5258, 0.6435], ["Hf", 0.8553, 0.5163, 0.8642], ["O", 0.2568, 0.2093, 0.8001], ["La", 0.4004, 0.4094, 0.5313], ["O", 0.8654, 0.8795, 0.4668], ["La", 0.1184, 0.6458, 0.5263], ["Hf", 0.2649, 0.1211, 0.5841], ["O", 0.0762, 0.4137, 0.6612], ["O", 0.6176, 0.4003, 0.6667], ["Hf", 0.8568, 0.874, 0.9045], ["O", 0.1887, 0.9857, 0.8589], ["O", 0.7528, 0.481, 0.5582], ["O", 0.0207, 0.1457, 0.7831]]}, "definitions": "The barrier for holes is the channel's valence edge less the insulator's, and that for electrons is the insulator's conduction edge less the channel's. By our own rule, the glass's valence edge passes over one filled level for every 20 anions, which in oxides usually puts it 0.2 to 0.7 eV under the highest, and with nitrogen can put it further. Its conduction edge passes over up to as many empty levels that are spread over fewer than ten atoms.", "run_times": ["r²SCAN and HSE06 on the channel's crystal in our DFT code (8 atoms): 46 s on 16 vCPUs (Intel Xeon).", "melt, quench and vibrations of the glass with PET-MAD, 6 runs (99 atoms): 818 to 2,254 s each on 4 vCPUs (AMD EPYC, Intel Xeon).", "r²SCAN relaxation of the glass in our DFT code, 6 runs (99 atoms): 129 to 934 s each on 16 vCPUs (AMD EPYC, Intel Xeon).", "levels of the glass in our DFT code, once with HSE06 and twice with dielectric-dependent PBE0, 6 runs (99 atoms): 466 to 1,230 s each on 16 vCPUs (AMD EPYC, Intel Xeon).", "melt and quench of the insulator on the channel with PET-MAD, 10 runs (221 atoms): 683 to 1,491 s each on 16 vCPUs (AMD EPYC, Intel Xeon).", "r²SCAN relaxation of the stack in our DFT code, 10 runs (221 atoms): 325 to 814 s each on 16 vCPUs (AMD EPYC, Intel Xeon)."]}